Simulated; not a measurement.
{"formula": "Nb5Mn", "space_group": "P4/mmm", "property": "relaxed structure and formation energy", "method": {"name": "r²SCAN", "program": "dft", "known_error": "On magnetic metals in our tests, it missed measured formation enthalpies by 0.08 eV per atom and volumes by 2% on average. Its competing phases and elements may have used any of our builds. Put on one zero, their energies agreed within 0.13 meV per atom in nine of ten, but about one magnetic run in fifty ended in another state."}, "notes": ["A learned potential took the relaxation's first steps, and DFT finished it. No distortion of lower symmetry was looked for, except any that an order of spins or orbitals brings, so the crystal may be unstable against one.", "The hull is built from a list of measured and predicted phases of these elements, in the same method. Most of those were relaxed by a learned potential and then loosely by DFT, which in a few left the potential's cell as it was.", "In our tests the cohesive energies of 22 transition metals missed by 0.4 eV per atom on average, and a compound carries its elements' errors in proportion.", "The states at the Fermi level are averaged over about 0.1 eV.", "A label such as Nb1 counts that element's sites, in the structure's order.", "The formation energy is relative to bcc Nb and antiferromagnetic δ-Mn (lower in r²SCAN than its usual form).", "Our list of phases has no other structure of this formula, so none was compared.", "r²SCAN can give a metal moments that are too large, or that the real one lacks, and can choose the wrong order."], "caution": "Some of these results are doubtful; see the notes after them.", "structure": {"cell": {"a": 3.263, "c": 9.709}, "sites": [["Nb", "1a", 0, 0, 0], ["Nb", "2g", 0, 0, 0.3418], ["Nb", "2h", 0.5, 0.5, 0.1719], ["Mn", "1d", 0.5, 0.5, 0.5]], "relaxed_in": "r²SCAN", "before_relaxation": {"source": "a calculated one from the Alexandria database", "space_group": "P4/mmm", "cell": {"a": 3.218, "c": 9.875}, "sites": [["Nb", "1a", 0, 0, 0], ["Nb", "2g", 0, 0, 0.348], ["Nb", "2h", 0.5, 0.5, 0.1721], ["Mn", "1d", 0.5, 0.5, 0.5]]}}, "values": {"formation_energy_eV_per_atom": 0.04, "energy_above_hull_meV_per_atom": 50, "cohesive_energy_eV_per_atom": 5.86, "band_gap_eV": 0.0, "states_at_fermi_level_per_eV_per_atom": 1.17, "unenhanced_sommerfeld_coefficient_mJ_per_K2_per_mol_of_atoms": 2.76, "density_g_per_cm3": 8.35, "volume_Å3_per_atom": 17.23, "magnetic_order": "ferrimagnetic", "kind_of_order_is_decided_in_this_method": false, "net_moment_μB_per_formula_unit": 1.28, "dimensions_of_bonding": 3, "is_polar": false, "nearest_neighbours_Å": {"Nb–Mn": 2.77, "Nb–Nb": 2.84}, "neighbours": {"Nb1": "14 Nb (8 at 2.85, 4 at 3.26 and 2 at 3.32 Å)", "Nb2": "4 Mn at 2.77 Å and 10 Nb at 2.84 to 3.32 Å", "Nb3": "13 Nb (8 at 2.84 to 2.85 and 5 at 3.26 to 3.34 Å) and 1 Mn at 3.19 Å", "Mn": "10 Nb (8 at 2.77 and 2 at 3.19 Å) and 4 Mn at 3.26 Å"}, "lowest_mixture_of_other_formulas": [{"formula": "Nb", "share_of_atoms": 0.75}, {"formula": "NbMn2", "space_group": "Ama2", "share_of_atoms": 0.25, "formation_energy_eV_per_atom": -0.037}], "energy_above_that_mixture_meV_per_atom": 50}, "notes_on_the_results": {"notes": ["The relaxed crystal is itself among the listed phases, one from Alexandria.", "The magnetic order is undecided, since the lowest states are too close to rank with confidence."]}, "run_times": {"relaxation_and_ground_state": ["The learned potential PET-OMat, first guess at the structure, which DFT may not use (6 atoms): 9 s on 4 vCPUs (Intel Xeon).", "r²SCAN single point, 3 runs (spin-polarised): from 12 s (6 atoms, 100 k-points) to 3.3 min (12 atoms, 192 k-points, light settings) on 4 vCPUs, summing to 4.1 min.", "r²SCAN relaxation, 5 runs: from 9 s (6 atoms, 864 k-points, 4 steps) to 48 s (24 atoms, 90 k-points, spin-polarised, 8 steps) on 16 vCPUs (AMD EPYC), summing to 2.0 min.", "r²SCAN relaxation (6 atoms, 384 k-points, 5 steps): 11 s on 4 vCPUs (AMD EPYC).", "r²SCAN single point, 10 runs: from 6 s (6 atoms, 324 k-points, light settings) to 62 s (12 atoms, 200 k-points, spin-polarised, light settings) on 4 vCPUs, summing to 3.2 min.", "r²SCAN single point, 2 runs (24 atoms, 96 k-points, spin-polarised, light settings): 21 to 27 s each on 16 vCPUs (AMD EPYC).", "r²SCAN single point with band energies (6 atoms, 864 k-points, bands at 205 k-points, spin-polarised): 13 s on 16 vCPUs (AMD EPYC).", "Together these used 79 vCPU-minutes."]}}